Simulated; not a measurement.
{"formula": "BaSrZnN2", "space_group": "I4mm", "property": "relaxed structure and formation energy", "method": {"name": "r²SCAN", "program": "dft", "known_error": "On compounds other than oxides and halides in our tests, it missed measured formation enthalpies by 0.06 eV per atom and volumes by 1.6% on average. Its competing phases and elements may have used any of our builds. Put on one zero, their energies agreed within 0.13 meV per atom in nine of ten, but about one magnetic run in fifty ended in another state."}, "notes": ["A learned potential took the relaxation's first steps, and DFT finished it. No distortion of lower symmetry was looked for, except any that an order of spins or orbitals brings, so the crystal may be unstable against one.", "The hull is built from a list of measured and predicted phases of these elements, in the same method. Most of those were relaxed by a learned potential and then loosely by DFT, which in a few left the potential's cell as it was.", "A label such as N1 counts that element's sites, in the structure's order.", "The formation energy is relative to bcc Ba, fcc Sr (ferromagnetic in r²SCAN, unlike the real metal; the moments lower that metal by about 8 meV per Sr atom), hcp Zn and N₂ molecules.", "Our list of phases has no other structure of this formula, so none was compared."], "values": {"formation_energy_eV_per_atom": -0.636, "energy_above_hull_meV_per_atom": 33, "cohesive_energy_eV_per_atom": 3.61, "band_gap_eV": 0.96, "gap_is_direct": false, "least_direct_gap_eV": 1.05, "density_g_per_cm3": 5.07, "volume_Å3_per_atom": 20.85, "magnetic_order": "none", "dimensions_of_bonding": 3, "is_polar": true, "nearest_neighbours_Å": {"Zn–N": 1.82, "Sr–N": 2.55, "Ba–N": 2.62}, "neighbours": {"Ba": "5 N (1 at 2.62 and 4 at 2.85 Å) [BaN₅ square pyramid]", "Sr": "5 N (1 at 2.55 and 4 at 2.86 Å) [SrN₅ square pyramid]", "Zn": "2 N at 1.82 Å (180° apart)", "N1": "1 Zn at 1.82 Å, 1 Sr at 2.55 Å and 4 Ba at 2.85 Å", "N2": "1 Zn at 1.82 Å, 1 Ba at 2.62 Å and 4 Sr at 2.86 Å"}, "shortest_distances_of_other_pairs_Å": {"Ba–Zn": 3.47, "Sr–Zn": 3.51, "Ba–Sr": 3.71}, "lowest_mixture_of_other_formulas": [{"formula": "Ba2ZnN2", "space_group": "I4/mmm", "share_of_atoms": 0.5, "formation_energy_eV_per_atom": -0.614, "structure_is_from": "the Materials Project"}, {"formula": "Sr2ZnN2", "space_group": "I4/mmm", "share_of_atoms": 0.5, "formation_energy_eV_per_atom": -0.725, "structure_is_from": "the Materials Project"}], "energy_above_that_mixture_meV_per_atom": 33}, "structure": {"cell": {"a": 4.03, "c": 12.841}, "sites": [["Ba", "2a", 0, 0, 0], ["Sr", "2a", 0, 0, 0.3144], ["Zn", "2a", 0, 0, 0.6547], ["N", "2a", 0, 0, 0.5131], ["N", "2a", 0, 0, 0.7963]], "relaxed_in": "r²SCAN", "before_relaxation": {"source": "a calculated one from the Open Quantum Materials Database", "space_group": "I4mm", "cell": {"a": 4.019, "c": 12.925}, "sites": [["Ba", "2a", 0, 0, 0], ["Sr", "2a", 0, 0, 0.3142], ["Zn", "2a", 0, 0, 0.6557], ["N", "2a", 0, 0, 0.5132], ["N", "2a", 0, 0, 0.7985]]}}, "notes_on_the_results": {"notes": ["Through its 5 N, Ba shares edges with 4 Ba and 4 Sr, and corners with 4 Ba (Ba–N–Ba 173°). Through its 5 N, Sr shares edges with 4 Ba and 4 Sr, and corners with 4 Sr (Sr–N–Sr 171°). That count leaves out Zn.", "No moments survive from a start with parallel spins.", "The band gap is indirect, from Γ to the zone-boundary point k = (0.5, 0.5, 0). The least direct gap lies at the zone-boundary point k = (0.5, 0.5, 0). Here k is in the reciprocal axes of the conventional cell.", "At its size, the gap in r²SCAN is typically 20 to 40% too narrow, by our tests, and can be under half the real one."]}, "run_times": {"relaxation_and_ground_state": ["The learned potential PET-MAD, first guess at the structure, which DFT may not use (5 atoms): 11 s on 4 vCPUs (AMD EPYC).", "r²SCAN single point, 2 runs (5 atoms): 11 s (100 k-points, spin-polarised) and 11 s (400 k-points) on 4 vCPUs (AMD EPYC).", "r²SCAN relaxation (5 atoms, 100 k-points, 5 steps): 12 s on 4 vCPUs (AMD EPYC).", "r²SCAN single point with band energies, 2 runs (5 atoms, 243 k-points): 10 s (bands at 15 k-points) and 18 s (bands at 127 k-points) on 4 vCPUs (AMD EPYC).", "Together these used 4.9 vCPU-minutes."]}}